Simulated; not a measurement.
{"formula": "SrGa2Ge2O8", "space_group": "P2_1/c", "property": "point defect", "of": {"defect": "Tm on Sr's site"}, "method": {"name": "HSE06 supercell at one k-point, with the atoms held where r²SCAN left them after a search in PBEsol, and corrected for its size, with the 4f electrons of Tm held in the core, as many as Tm³⁺ has", "program": "VASP 6.6.1, with our DFT code for the band gap and the permittivities, and pydefect 0.10.1 for the correction", "known_error": "This sort of defect wasn't checked systematically, but donors' levels deeper than 0.1 eV were 0.3 eV from measured ones on average, and anion vacancies' 0.5 eV; any level at which the 4f shell of Tm gains or loses an electron is missing, and so is any charge that needs one."}, "notes": ["Charges from +1 to −1 were calculated, in a supercell of 104 atoms whose images lie 12.5 Å apart. There, at one mean-value k-point, away from Γ, VASP relaxed ten defect structures with PBEsol, and then, with r²SCAN, the best at each charge that the defect held. A relaxation stops, often at its first step in the second functional, once it is predicted to gain under 4 meV more in the first or 8 meV in the second, and that gain is counted. One that runs out of steps may have up to 50 meV left. The size correction (after Kumagai and Oba) uses a static permittivity of 7.0 to 7.6 by axis.", "Only the nearest neighbours are listed, so longer bonds may be left out.", "The remaining notes are on the crystal's structure and ground state.", "The gap in r²SCAN is typically 20 to 30% too narrow, by our tests."], "caution": "Some of these results are doubtful; see the notes after them.", "structure": {"cell": {"a": 8.592, "b": 9.694, "c": 9.214, "beta": 90.51}, "sites": [["Sr", "4e", 0.2499, 0.0869, 0.1152], ["Ga", "4e", 0.069, 0.6934, 0.0532], ["Ga", "4e", 0.4329, 0.0762, 0.7348], ["Ge", "4e", 0.0618, 0.0799, 0.7428], ["Ge", "4e", 0.4411, 0.6986, 0.0575], ["O", "4e", 0.0166, 0.0789, 0.3089], ["O", "4e", 0.0666, 0.6271, 0.6183], ["O", "4e", 0.0697, 0.1976, 0.6001], ["O", "4e", 0.2448, 0.075, 0.8292], ["O", "4e", 0.2614, 0.6348, 0.0022], ["O", "4e", 0.4243, 0.1981, 0.5843], ["O", "4e", 0.433, 0.6296, 0.6174], ["O", "4e", 0.4809, 0.0917, 0.3055]], "relaxed_in": "r²SCAN", "starting_structure": "a measured one from the Crystallography Open Database"}, "values": {"host_band_gap_eV": 5.15, "stable_charges": [1, 0], "further_charges_may_be_stable": true, "transition_levels": [{"charges": "+1/0", "above_valence_band_eV": null, "below_conduction_band_eV": null}]}, "ground_state": {"method": "r²SCAN", "program": "our DFT code", "energy_above_hull_meV_per_atom": 0, "magnetic_order": "none"}, "notes_on_the_results": {"notes": ["VASP then ran HSE06 on two of the defect's structures and on the perfect cell, with the atoms held. Those are the states that were stable in r²SCAN or might become so, and the hybrid hasn't tested any other charge. The valence-band top is the perfect cell's highest level, moved by r²SCAN's step from its k-point to the true top, and the gap of 5.1 eV is HSE06's by our DFT code.", "As the Fermi level rises through the gap, the defect's charge goes from +1 to 0. (+1/0) isn't settled: at a charge of 0, the study in r²SCAN, with self-interaction taken out, traps its electron, and the hybrid binds it less than that study does, and by under 0.6 eV if at all, on a structure from that study. It isn't known whether the defect can turn negative.", "Counting from the valence-band top, the study from r²SCAN's energies, in the same gap, has (+1/0) at 4.35 eV. That study's energy at a charge of 0 isn't plain r²SCAN's, whose self-interaction tends to spread a carrier. The trapped electron's energy is taken from its orbital, as calculated in the same structure without that carrier. Not all of that study's levels are settled.", "At a charge of +1, it has 7 O at 2.38 to 2.50 Å, where Sr had 7 O at 2.58 to 2.70 Å.", "With self-interaction taken out, the study in r²SCAN traps an electron 0.80 eV from the conduction-band bottom, at a charge of 0. Methods can differ by half an eV or more on such a carrier, even on one structure.", "The 4f electrons of Tm are held in the core, so any band edge, level or trapping that they would bring is left out. At a charge of −1 the extra electrons spread widely from each of the search's usual starting structures that settled in PBEsol, whose conduction band lies too low. So four distorted starting structures were relaxed again at a k-point where that band lies 0.53 eV higher. None gave a settled structure with those electrons localised in the gap. A DX centre isn't ruled out.", "These further numbers aren't settled. A state at a charge of 0 isn't counted, since a carrier is bound less than in r²SCAN with its self-interaction taken out. If it is counted, then by HSE06's own states, at +1 and 0, (+1/0) lies 0.03 eV below the conduction-band bottom.", "No starting structure put a second electron into the first one's distortion, so a state with two may lie lower than any here, which would deepen its level or add one.", "HSE06 often makes so wide a gap too narrow, by a few tenths of an eV or, in the widest, by over 2 eV, so levels may lie further from one edge or both than is given, and one just inside the true gap may be missed."]}, "run_times": {"this_property": ["Our DFT code, r²SCAN single point (52 atoms, 16 k-points): 18 s on 16 vCPUs (AMD EPYC).", "Our DFT code, HSE06 single point (52 atoms, 8 k-points): 2.4 min on 32 vCPUs (AMD EPYC).", "Our DFT code, r²SCAN single point with band energies (52 atoms, 36 k-points, bands at 4 k-points): 25 s on 16 vCPUs (AMD EPYC).", "Our DFT code, r²SCAN DFPT Γ-point phonons, permittivity and Born charges with their ground state (52 atoms, 16 k-points, further k-points of its own for the field's response): 5.2 min on 16 vCPUs (AMD EPYC).", "pydefect, finite-size charge corrections, 17 runs: 2 to 3 s each on 4 vCPUs (AMD EPYC), summing to 42 s.", "Its runs, timed or not, include those on the perfect crystal, and the semilocal search for the defect's structures."]}}